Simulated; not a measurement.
{"formula": "Ni2FeV3(PO4)6", "space_group": "P1", "property": "band gap", "method": {"name": "HSE06, without phonons or spin–orbit coupling", "program": "dft", "known_error": "In our tests on 44 magnetic insulators of 3d metals, HSE06 missed the measured gap, mostly an edge of absorption, by 0.7 eV on average, and was usually too wide."}, "notes": ["Whether the gap is direct is judged in the zone of the magnetic cell, which is twice as large as the crystal's primitive cell and folds its bands.", "HSE06 can hold up moments and open a false gap in a compound that is really a metal, as many with one d electron or a mixed valence are.", "The remaining notes are on the crystal's structure and ground state.", "r²SCAN+U can choose the wrong magnetic order, or give one to a crystal that really has none.", "With a U, an order of the d orbitals can distort a crystal far more than it really does."], "caution": "The crystal's structure or ground state is in some doubt; see the notes after the results.", "values": {"band_gap_eV": 1.73, "gap_type": "direct", "least_direct_gap_eV": 1.73, "sizes_of_the_largest_moments_within_atomic_spheres_μB": {"Fe": 4.04, "Ni": 1.78, "V": 1.51}}, "structure": {"cell": {"a": 8.345, "b": 8.359, "c": 8.379, "alpha": 61.15, "beta": 61.3, "gamma": 61.3}, "sites": [["Ni", "1a", 0, 0, 0], ["Ni", "1a", 0.4999, 0.4993, 0.4985], ["Fe", "1a", 0.1422, 0.1422, 0.1419], ["V", "1a", 0.3568, 0.3562, 0.355], ["V", "1a", 0.644, 0.6434, 0.6413], ["V", "1a", 0.8574, 0.8605, 0.8593], ["P", "1a", 0.0438, 0.7489, 0.4542], ["P", "1a", 0.2503, 0.5436, 0.9539], ["P", "1a", 0.4552, 0.0433, 0.7488], ["P", "1a", 0.544, 0.9555, 0.2502], ["P", "1a", 0.7496, 0.4559, 0.0422], ["P", "1a", 0.9549, 0.2499, 0.5424], ["O", "1a", 0.0076, 0.8101, 0.6126], ["O", "1a", 0.0518, 0.9068, 0.2567], ["O", "1a", 0.0924, 0.7417, 0.9451], ["O", "1a", 0.1159, 0.3222, 0.4947], ["O", "1a", 0.1848, 0.387, 0.9891], ["O", "1a", 0.2438, 0.5857, 0.4344], ["O", "1a", 0.2579, 0.0513, 0.9062], ["O", "1a", 0.3225, 0.4947, 0.115], ["O", "1a", 0.3872, 0.9917, 0.1842], ["O", "1a", 0.4136, 0.5616, 0.7553], ["O", "1a", 0.4384, 0.2426, 0.5853], ["O", "1a", 0.4949, 0.1164, 0.3231], ["O", "1a", 0.5043, 0.8832, 0.6751], ["O", "1a", 0.5604, 0.7563, 0.4135], ["O", "1a", 0.5864, 0.4371, 0.2416], ["O", "1a", 0.6123, 0.0076, 0.8146], ["O", "1a", 0.6759, 0.5046, 0.8821], ["O", "1a", 0.7422, 0.9467, 0.0942], ["O", "1a", 0.7556, 0.4124, 0.5606], ["O", "1a", 0.8124, 0.6141, 0.0084], ["O", "1a", 0.8829, 0.675, 0.5013], ["O", "1a", 0.9071, 0.2582, 0.0509], ["O", "1a", 0.9458, 0.0917, 0.7408], ["O", "1a", 0.9906, 0.1843, 0.3863]], "relaxed_in": "r²SCAN+U (U = 2.4 eV on Ni, 2.5 eV on Fe and 1 eV on V)", "starting_structure": "a calculated one from the Materials Project"}, "ground_state": {"method": "r²SCAN+U", "program": "dft", "energy_above_hull_meV_per_atom": 17, "band_gap_eV": 0.42, "magnetic_order": "antiferromagnetic", "kind_of_order_is_decided_in_this_method": false}, "notes_on_the_results": {"notes": ["The remaining notes are on the crystal's structure and ground state.", "The crystal's structure is within 0.1 Å of space group R3.", "The crystal's relaxation began in space group R3 with 36 atoms in the primitive cell, and didn't keep that symmetry.", "The magnetic order is undecided, since the lowest states are too close to rank with confidence."]}, "run_times": {"this_property": ["HSE06 single point with band energies (72 atoms, 6 k-points, bands at 8 k-points, spin-polarised): 6.8 min on 32 vCPUs (AMD EPYC)."]}}